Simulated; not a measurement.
{"formula": "RbYCu2Sb2", "space_group": "P-3m1", "property": "Mössbauer parameters", "of": {"nucleus": "121Sb"}, "method": {"name": "r²SCAN+rVV10", "program": "dft", "known_error": "In our tests its isomer shifts missed 16 measured ones by 0.5 mm/s on average, and its quadrupole couplings missed 83 measured ones of various elements, three of them Sb's, by 10% in the median."}, "notes": ["The parameters are for atoms at rest. Velocities are for the γ ray of 37.13 keV. The coupling is eQVzz, for the ground level's tabulated quadrupole moment Q of −543 mb (Stone, IAEA, INDC(NDS)-0833, 2021).", "The isomer shift is against InSb, from the density at the nucleus by a straight line that is fitted to the measured shifts of 16 sites. In our tests that line put InSb itself at +0.47 mm/s, and not at zero. How well it ranks similar crystals hasn't been tested.", "Spin–orbit coupling is left out, which can move the gradients at and beside Sb. In our tests it moved some heavy elements' by next to nothing, and Bi's in Bi₂Se₃ by over half."], "values": {"sites": {"Sb": {"isomer_shift_mm_per_s": 1.75, "quadrupole_coupling_mm_per_s": 3.72, "Vzz_1e21_V_per_m2": -8.47, "asymmetry": 0, "Vzz_axis": "along c"}}}, "structure": {"cell": {"a": 4.409, "c": 9.337}, "sites": [["Rb", "1a", 0, 0, 0], ["Y", "1b", 0, 0, 0.5], ["Cu", "2d", "1/3", "2/3", 0.3174], ["Sb", "2d", "1/3", "2/3", 0.7097]], "relaxed_in": "r²SCAN+rVV10", "starting_structure": "a calculated one from the Alexandria database"}, "ground_state": {"method": "r²SCAN+rVV10", "program": "dft", "energy_above_hull_meV_per_atom": 8, "magnetic_order": "none"}, "notes_on_the_results": {"notes": ["By Löwdin's projections, Sb's valence shell holds 1.61 s and 4.22 p electrons, of which the p orbital along the axis of Vzz holds 1.51 electrons, and the two across it 1.35 each on average. These counts move charge from anions to cations, so they compare only between sites with like neighbours, and to about 0.03 electron. In our tests an imbalance of under 0.2 electron followed the gradient poorly. In a few test crystals an s electron was worth about −19 mm/s of shift, and a p electron +1."]}, "run_times": {"this_property": ["r²SCAN+rVV10 single point with electric field gradients, 2 runs (6 atoms): 12 s (1,575 k-points) and 17 s (3,087 k-points) on 16 vCPUs (Intel Xeon).", "r²SCAN+rVV10 single point (6 atoms, 576 k-points): 31 s on 4 vCPUs (Intel Xeon).", "Together these used 9.8 vCPU-minutes."]}}